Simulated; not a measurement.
{"formula": "CdGaSbSe", "space_group": "R3m", "property": "electronic permittivity and Born charges", "method": {"name": "HSE06 perturbation theory, with the ions held, on the structure from r²SCAN+rVV10", "program": "dft", "known_error": "In our tests of HSE06 on 19 crystals without moments, the electronic permittivity was typically 2% from the measured one, and at worst 35% too low."}, "notes": ["Those differ slightly, which adds to the error of any difference between the runs, and can by itself fail a check.", "The indices and the reflectance, at normal incidence, hold well below the gap and above the vibrations, and the polarisability is by Clausius and Mossotti's relation. A single permittivity is a mean over directions, and the single index and the reflectance follow from the mean electronic permittivity. The principal indices are listed lowest first, and the birefringence is their spread.", "Tensors have x along a and y in the plane of a and b, and a Born tensor is that of the atom at its site's listed position, with a row for each direction of the field.", "The structure's stability wasn't tested in HSE06.", "The values leave out spin–orbit coupling.", "The remaining notes are on the crystal's structure and ground state.", "Without spin–orbit coupling, a narrow gap in r²SCAN+rVV10 of a compound of Sb, Te, Hg or Tl can be too wide as well as too narrow.", "With spin–orbit coupling a gap in r²SCAN+rVV10 is usually too narrow, so it needn't be nearer the real one than the gap without."], "caution": "Some of these results are doubtful; see the notes after them.", "values": {"electronic_permittivity": 9.33, "refractive_index": 3.05, "principal_refractive_indices": [2.953, 3.103, 3.103], "birefringence": 0.15, "reflectance_below_the_gap": 0.257, "electronic_polarisability_Å3_per_formula_unit": 19.9, "electronic_permittivity_tensor": [[9.63, 0, 0], [0, 9.63, 0], [0, 0, 8.72]], "born_charges_e": [{"site": "Cd", "mean": 2.16, "tensor": [[2.06, 0, 0], [0, 2.06, 0], [0, 0, 2.36]]}, {"site": "Ga", "mean": 2.13, "tensor": [[2.09, 0, 0], [0, 2.09, 0], [0, 0, 2.2]]}, {"site": "Sb", "mean": -1.71, "tensor": [[-1.92, 0, 0], [0, -1.92, 0], [0, 0, -1.29]]}, {"site": "Se", "mean": -2.57, "tensor": [[-2.23, 0, 0], [0, -2.23, 0], [0, 0, -3.27]]}]}, "structure": {"cell": {"a": 4.305, "c": 21.238}, "sites": [["Cd", "3a", 0, 0, 0], ["Ga", "3a", 0, 0, 0.4956], ["Sb", "3a", 0, 0, 0.8692], ["Se", "3a", 0, 0, 0.3799]], "relaxed_in": "r²SCAN+rVV10", "starting_structure": "a guess, made by putting other elements into a structure that a learned potential had relaxed, and scaling its cell"}, "ground_state": {"method": "r²SCAN+rVV10", "program": "dft", "energy_above_hull_meV_per_atom": 13, "magnetic_order": "none"}, "notes_on_the_results": {"notes": ["Where the gap without exact exchange is narrow or closed, as it is here, HSE06's electronic permittivity can be far off."]}, "run_times": {"this_property": ["HSE06 single point (4 atoms, 64 k-points): 10 s on 16 vCPUs (AMD EPYC).", "HSE06 DFPT permittivity and Born charges with their ground state (4 atoms, 64 k-points): 3.2 min on 16 vCPUs (AMD EPYC).", "HSE06 DFPT permittivity and Born charges with their ground state (4 atoms, 256 k-points, 864-point non-uniform k-mesh for the field's response in a reduced basis, 3×3×3 k-mesh for the exact exchange in that response): 8.2 min on 32 vCPUs (AMD EPYC).", "r²SCAN DFPT permittivity and Born charges with their ground state (4 atoms, 64 k-points): 38 s on 4 vCPUs (AMD EPYC).", "r²SCAN DFPT permittivity and Born charges with their ground state (4 atoms, 392 k-points, further k-points of its own for the field's response): 45 s on 16 vCPUs (AMD EPYC).", "Together these used 5.5 vCPU-hours."]}}